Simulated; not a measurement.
{"property": "hyperfine couplings of a paramagnetic defect, as ESR and ENDOR would see them", "host": "wurtzite GaN", "formula": "GaN", "defect": "Fe on a site of Ga next to Mg on a site of Ga", "symbol": "Fe_Ga–Mg_Ga", "charge": 0, "spin_S": "2", "method": "Every coupling is calculated by DFT, and not measured, in the plane-wave PAW program VASP 6.6.1 (a patched build), with the tensors as in Szász, Hornos, Marsman and Gali (Phys. Rev. B 88, 075202). Each is under its method's name: the screened hybrid HSE06; DD-PBE0, an unscreened hybrid with a share of 1/ε∞ = 0.184 of exact exchange (with ε∞ from r²SCAN in our DFT code); the meta-GGA r²SCAN; or the GGA PBEsol. With less exact exchange a trapped carrier tends to spread further. The cell has 156 sites, on r²SCAN's lattice from our DFT code, with the Γ point alone, a cutoff of 405 eV and the PAW files Fe_pv, Ga_d_GW, Mg_pv and N. The starting structure and the spin came from an earlier search over sites, shapes and spins, in r²SCAN and HSE06 in our DFT code. HSE06 relaxed it at that spin, aiming at forces under 0.05 eV/Å. Each method was then made self-consistent at that one structure and spin, from HSE06's orbitals. To show the one k-point's error, which is probably smaller in the hybrids, PBEsol was also run on a 2×2×2 Monkhorst–Pack mesh. The contact term includes VASP's perturbative term for the core's polarisation at Fe and N, which VASP finds with a GGA's potential in every method. It leaves out the frozen core's polarisation at Ga and Mg. No zero-field splitting is given, since this method can't give one for spins on heavier atoms or on separate anions. The calculation is scalar-relativistic, with no spin–orbit coupling, and so has no g shift and no orbital term. It has no vibrations either. Nuclear spins, moments and abundances are from EasySpin's table, after Stone (IAEA INDC(NDS)-0658 and 0650).", "lab_check": "For transition-metal guests' own nuclei, the method missed its check against 28 measured couplings: HSE06's median error in a coupling's size was 39%, with 8 within 30%. DD-PBE0's was 39%, r²SCAN's 51% and PBEsol's 48%. Even the 16 d³ and d⁵ ions of V to Fe, which have little orbital moment, were all too small in size in HSE06, by 30 to 57%. The 5 d⁷ and d⁸ ions of Co, Ni and Cu, whose orbital term is left out, were all too large, by 15 to 216%. For nuclei other than transition-metal guests' own, the method passed its check against 73 measured couplings of 45 centres: HSE06's median error in a coupling's size was 7%, with 65 within 30%. DD-PBE0's was 7%, r²SCAN's 10% and PBEsol's 19%. HSE06's median error in 16 measured quadrupole couplings' sizes was 8%, and 58 of 71 centres had the point group of their source's model. Signs weren't checked, and many of the measured values were read from abstracts or from others' tables. Another 8 measured centres have no finished calculation.", "known_error": "In tests in HSE06 on a few centres, the largest coupling of the atom with the most spin changed by up to 7% in a cell twice as large (5 centres, in SiC, AlN, Si₃N₄ and HfO₂), by up to 3% with a higher cutoff and finer grids (9 centres), and by under 1% when relaxed further (10). In the first two of those tests, weaker couplings changed by up to 11% and 6%. All of those were at the Γ point. For five more centres in smaller cells of InGaZnO₄, In₂O₃ and ZnO, three of them at a mean-value point, the higher cutoff and finer grids changed none by over 4%. In narrower gaps the spin reaches further, and the errors are larger: for Se⁺ in Si, in PBEsol, 512 sites on a mesh changed the nearest Si's coupling by about 20%, and a weaker one by over a factor of two. Each PAW file was tested on a few small radicals or free ions, against all-electron X2C in PySCF in the same functional, with the coupling's operator by our own code. Each isotope below has VASP's error in a for the worst test with s-like spin, and for the worst with pure p or d spin, whose a comes from polarisation alone, where there was such a test. Those errors are percentages of the all-electron HSE06 value, and a positive one lies on the side away from zero. With p or d spin, much of r²SCAN's and PBEsol's difference from HSE06 in a is this error in the core's treatment, so b and the atoms' spins compare the functionals more fairly. The field gradients weren't tested in that way. Quadrupole couplings of B, Zn, Ga, Ge and In may be somewhat off. Searching 61 defects again, with three times the random moves, found a lower state at 7 of their 183 stable charges (4%).", "definitions": "Couplings are for H = S·A·I, with the state's whole spin S, and include the sign of the isotope's magnetic moment. The isotropic part a is the contact term. The axial part b is half of the dipolar principal value of largest size, so an axial tensor has a + 2b along its axis and a − b across it. At g = 2, 28.0 MHz splits a line by 1 mT. Vzz is the electric field gradient's principal value of largest size, and η is |Vxx − Vyy|/|Vzz|. In the methods other than HSE06, b and Vzz are from the principal values whose axes lie nearest to HSE06's. An atom's spin is the net spin, in electrons, of all the space that is nearer to it than to any other atom, so a vacancy's is shared among its neighbours. The parts by angular momentum are those within its PAW sphere, which misses much of a diffuse orbital and can take in some of a neighbour's. Places are in Å from the defect's middle. They and the axes are in the Cartesian frame of the primitive cell below. A small v is a vacancy.", "notes": ["Spin lies in the d shell of Fe. Except in high-spin d⁵ and octahedral d³, the missing orbital term can change its couplings by up to a factor of three, or even their sign."], "structure_in_HSE06": {"in_words": "One Fe lies on a 4-fold site of Ga, with 4 N at 1.85 to 1.93 Å. One Mg lies on a 4-fold site of Ga, with 4 N at 2.02 to 2.14 Å. Those two atoms are 3.15 Å apart.", "atoms_as_element_x_y_z_spin": ["Fe 0.00 -0.93 -1.27 3.75", "Mg 0.00 0.93 1.27 0.00", "N 0.00 -1.09 0.57 -0.13", "N -1.59 -1.83 -1.88 0.08", "N 1.59 -1.83 -1.88 0.08", "N 0.00 0.90 -1.91 0.14", "N -1.67 1.86 0.64 -0.01", "N 1.67 1.86 0.64 -0.01", "N 0.00 0.89 3.32 -0.02"]}, "spin_on_all_atoms_by_element": {"HSE06": {"Fe": 3.75, "Ga": 0.13, "Mg": 0.0, "N": 0.13}, "DD-PBE0": {"Fe": 3.61, "Ga": 0.13, "Mg": 0.0, "N": 0.26}, "r²SCAN": {"Fe": 3.49, "Ga": 0.14, "Mg": 0.0, "N": 0.36}, "PBEsol": {"Fe": 3.19, "Ga": 0.17, "Mg": 0.0, "N": 0.63}, "PBEsol on the mesh": {"Fe": 3.18, "Ga": 0.17, "Mg": 0.0, "N": 0.65}}, "isotopes": {"⁵⁷Fe": {"I": "1/2", "γ/2π_MHz/T": 1.379, "natural_abundance_percent": 2.119, "tests_on_radicals": {"with pure d spin": {"all_electron_a_in_HSE06_MHz": -40.0, "VASP's_error_percent": {"HSE06": -3, "r²SCAN": 23, "PBEsol": 2}}}}, "²⁵Mg": {"I": "5/2", "γ/2π_MHz/T": -2.608, "Q_barn": 0.199, "natural_abundance_percent": 10.0, "tests_on_radicals": {"with s-like spin": {"all_electron_a_in_HSE06_MHz": -177, "VASP's_error_percent": {"HSE06": 0, "r²SCAN": -6, "PBEsol": 0}}, "VASP's_error_in_b_in_HSE06_percent": 1}}, "⁶⁹Ga": {"I": "3/2", "γ/2π_MHz/T": 10.248, "Q_barn": 0.171, "natural_abundance_percent": 60.108, "tests_on_radicals": {"with s-like spin": {"all_electron_a_in_HSE06_MHz": 1783, "VASP's_error_percent": {"HSE06": -1, "r²SCAN": -3, "PBEsol": 0}}, "with pure p spin": {"all_electron_a_in_HSE06_MHz": -310, "VASP's_error_percent": {"HSE06": 22, "r²SCAN": 31, "PBEsol": 5}}, "VASP's_error_in_b_in_HSE06_percent": -2}}, "¹⁴N": {"I": "1", "γ/2π_MHz/T": 3.078, "Q_barn": 0.02044, "natural_abundance_percent": 99.632, "tests_on_radicals": {"with s-like spin": {"all_electron_a_in_HSE06_MHz": 127, "VASP's_error_percent": {"HSE06": 2, "r²SCAN": 13, "PBEsol": 5}}, "with pure p spin": {"all_electron_a_in_HSE06_MHz": 26.2, "VASP's_error_percent": {"HSE06": 6, "r²SCAN": 67, "PBEsol": 22}}, "VASP's_error_in_b_in_HSE06_percent": 3}}}, "about_the_shells": "No symmetry was imposed on the runs. The approximate point group has those of the crystal's operations that keep the nearby atoms within 0.07 Å (0.2 Å in a flexible network, if its bonds match), and the main spins and their couplings within 15%, in HSE06 or on a mesh if one was run. Spins and tensors are averaged over it, since the supercell and its k-point often have less symmetry than the defect. Where they split like nuclei by more than that, the group found is too low. A shell is the nuclei of one element that lie about as far from the defect's middle and whose principal values match within about 5% of the largest, by symmetry or by chance. Its values are their mean, and its place, neighbours and axis are those of one of them. Only the defect's own atoms, those with the most spin and the most strongly coupled are given, and none that lies nearly as close to the defect's image in the next cell. The values are for one frozen structure, whose spin can be gathered on fewer atoms than ESR finds. A real centre that hops or tunnels between like distortions shows their average, and one on another of the host's sites may differ.", "approximate_point_group": "Cs", "shells": [{"nucleus": "⁵⁷Fe", "count": 1, "role": "the defect's own and the one with the most spin in HSE06", "place_Å": "0.00 -0.93 -1.27", "neighbours": "4 N at 1.85 to 1.93 Å", "spin_on_each_atom": {"HSE06": 3.747, "DD-PBE0": 3.606, "r²SCAN": 3.493, "PBEsol": 3.194, "PBEsol on the mesh": 3.177}, "spin_in_its_sphere_in_HSE06": {"s": 0.019, "p": 0.072, "d": 3.575}, "isotropic_a_MHz": {"HSE06": -14.3, "DD-PBE0": -13.8, "r²SCAN": -10.4, "PBEsol": -11.3, "PBEsol on the mesh": -11.2}, "core's_part_of_a_in_HSE06_MHz": -30.8, "axial_b_MHz": {"HSE06": -1.52, "DD-PBE0": -1.58, "r²SCAN": -1.47, "PBEsol": -1.68, "PBEsol on the mesh": -1.75}, "principal_values_in_HSE06_MHz": [-17.4, -13.7, -12.0], "axis_of_b_in_HSE06": "0.00 -0.26 0.97"}, {"nucleus": "²⁵Mg", "count": 1, "role": "the defect's own", "place_Å": "0.00 0.93 1.27", "from_the_nearest_atom_with_the_most_spin_Å": 3.15, "neighbours": "4 N at 2.02 to 2.14 Å", "spin_on_each_atom": {"HSE06": -0.001, "DD-PBE0": 0.0, "r²SCAN": 0.002, "PBEsol": 0.004, "PBEsol on the mesh": 0.004}, "spin_in_its_sphere_in_HSE06": {"s": 0.002, "p": -0.001, "d": -0.001}, "isotropic_a_MHz": {"HSE06": -0.92, "DD-PBE0": -0.77, "r²SCAN": -0.66, "PBEsol": -0.49, "PBEsol on the mesh": -0.5}, "axial_b_MHz": {"HSE06": -0.13, "DD-PBE0": -0.12, "r²SCAN": -0.12, "PBEsol": -0.13, "PBEsol on the mesh": -0.13}, "principal_values_in_HSE06_MHz": [-1.17, -0.86, -0.72], "axis_of_b_in_HSE06": "0.00 0.28 0.96", "quadrupole_coupling_eQVzz/h_MHz": {"HSE06": 9.23, "DD-PBE0": 8.81, "r²SCAN": 8.33, "PBEsol": 8.17, "PBEsol on the mesh": 8.29}, "η_in_HSE06": 0.41}, {"nucleus": "⁶⁹Ga", "count": 2, "place_Å": "1.63 -1.89 1.31", "from_the_nearest_atom_with_the_most_spin_Å": 3.2, "neighbours": "4 N at 1.93 to 1.96 Å", "spin_on_each_atom": {"HSE06": 0.017, "DD-PBE0": 0.017, "r²SCAN": 0.018, "PBEsol": 0.021, "PBEsol on the mesh": 0.021}, "spin_in_its_sphere_in_HSE06": {"s": 0.004, "p": 0.014}, "isotropic_a_MHz": {"HSE06": 18.8, "DD-PBE0": 17.5, "r²SCAN": 18.8, "PBEsol": 17.9, "PBEsol on the mesh": 18.2}, "axial_b_MHz": {"HSE06": 2.04, "DD-PBE0": 2.21, "r²SCAN": 2.39, "PBEsol": 2.76, "PBEsol on the mesh": 2.76}, "principal_values_in_HSE06_MHz": [22.9, 17.1, 16.5], "axis_of_b_in_HSE06": "0.86 -0.39 0.34", "quadrupole_coupling_eQVzz/h_MHz": {"HSE06": 10.9, "DD-PBE0": 10.5, "r²SCAN": 9.3, "PBEsol": 9.74, "PBEsol on the mesh": 9.9}, "η_in_HSE06": 0.6}, {"nucleus": "⁶⁹Ga", "count": 2, "place_Å": "1.59 -3.70 -1.26", "from_the_nearest_atom_with_the_most_spin_Å": 3.2, "neighbours": "4 N at 1.94 to 1.97 Å", "spin_on_each_atom": {"HSE06": 0.01, "DD-PBE0": 0.01, "r²SCAN": 0.01, "PBEsol": 0.012, "PBEsol on the mesh": 0.012}, "spin_in_its_sphere_in_HSE06": {"s": 0.003, "p": 0.006, "d": 0.002}, "isotropic_a_MHz": {"HSE06": 11.1, "DD-PBE0": 11.2, "r²SCAN": 12.0, "PBEsol": 12.2, "PBEsol on the mesh": 13.4}, "axial_b_MHz": {"HSE06": 1.21, "DD-PBE0": 1.24, "r²SCAN": 1.21, "PBEsol": 1.42, "PBEsol on the mesh": 1.41}, "principal_values_in_HSE06_MHz": [13.5, 10.3, 9.44], "axis_of_b_in_HSE06": "-0.05 0.96 -0.28", "quadrupole_coupling_eQVzz/h_MHz": {"HSE06": 7.58, "DD-PBE0": 7.89, "r²SCAN": 7.67, "PBEsol": 8.25, "PBEsol on the mesh": 8.22}, "η_in_HSE06": 0.36}, {"nucleus": "⁶⁹Ga", "count": 2, "place_Å": "1.59 -1.84 -3.87", "from_the_nearest_atom_with_the_most_spin_Å": 3.18, "neighbours": "4 N at 1.94 to 1.99 Å", "spin_on_each_atom": {"HSE06": 0.006, "DD-PBE0": 0.006, "r²SCAN": 0.007, "PBEsol": 0.009, "PBEsol on the mesh": 0.009}, "spin_in_its_sphere_in_HSE06": {"s": 0.003, "p": 0.002}, "isotropic_a_MHz": {"HSE06": 11.8, "DD-PBE0": 11.4, "r²SCAN": 12.0, "PBEsol": 11.6, "PBEsol on the mesh": 11.3}, "axial_b_MHz": {"HSE06": 0.67, "DD-PBE0": 0.76, "r²SCAN": 0.85, "PBEsol": 1.15, "PBEsol on the mesh": 1.14}, "principal_values_in_HSE06_MHz": [13.1, 11.3, 10.8], "axis_of_b_in_HSE06": "-0.35 0.16 0.92", "quadrupole_coupling_eQVzz/h_MHz": {"HSE06": 14.3, "DD-PBE0": 14.3, "r²SCAN": 13.5, "PBEsol": 13.6, "PBEsol on the mesh": 13.8}, "η_in_HSE06": 0.1}, {"nucleus": "⁶⁹Ga", "count": 2, "place_Å": "3.21 -0.91 -1.27", "from_the_nearest_atom_with_the_most_spin_Å": 3.21, "neighbours": "4 N at 1.94 to 1.96 Å", "spin_on_each_atom": {"HSE06": 0.011, "DD-PBE0": 0.012, "r²SCAN": 0.013, "PBEsol": 0.016, "PBEsol on the mesh": 0.016}, "spin_in_its_sphere_in_HSE06": {"s": 0.002, "p": 0.007, "d": 0.003}, "isotropic_a_MHz": {"HSE06": 10.1, "DD-PBE0": 10.4, "r²SCAN": 11.3, "PBEsol": 13.0, "PBEsol on the mesh": 13.7}, "axial_b_MHz": {"HSE06": 1.38, "DD-PBE0": 1.45, "r²SCAN": 1.48, "PBEsol": 1.7, "PBEsol on the mesh": 1.7}, "principal_values_in_HSE06_MHz": [12.9, 9.18, 8.27], "axis_of_b_in_HSE06": "0.84 0.44 0.32", "quadrupole_coupling_eQVzz/h_MHz": {"HSE06": 7.91, "DD-PBE0": 8.07, "r²SCAN": 7.74, "PBEsol": 8.08, "PBEsol on the mesh": 8.08}, "η_in_HSE06": 0.36}, {"nucleus": "⁶⁹Ga", "count": 2, "place_Å": "1.62 1.84 -1.27", "from_the_nearest_atom_with_the_most_spin_Å": 3.21, "neighbours": "4 N at 1.91 to 1.98 Å", "spin_on_each_atom": {"HSE06": 0.009, "DD-PBE0": 0.009, "r²SCAN": 0.009, "PBEsol": 0.011, "PBEsol on the mesh": 0.011}, "spin_in_its_sphere_in_HSE06": {"s": 0.002, "p": 0.004, "d": 0.002}, "isotropic_a_MHz": {"HSE06": 10.2, "DD-PBE0": 10.5, "r²SCAN": 11.6, "PBEsol": 12.0, "PBEsol on the mesh": 12.3}, "axial_b_MHz": {"HSE06": 1.09, "DD-PBE0": 1.12, "r²SCAN": 1.09, "PBEsol": 1.3, "PBEsol on the mesh": 1.3}, "principal_values_in_HSE06_MHz": [12.4, 9.51, 8.81], "axis_of_b_in_HSE06": "0.74 0.60 0.30", "quadrupole_coupling_eQVzz/h_MHz": {"HSE06": 11.9, "DD-PBE0": 12.2, "r²SCAN": 12.0, "PBEsol": 12.5, "PBEsol on the mesh": 12.6}, "η_in_HSE06": 0.98}, {"nucleus": "¹⁴N", "count": 1, "place_Å": "0.00 0.90 -1.91", "from_the_nearest_atom_with_the_most_spin_Å": 1.93, "neighbours": "1 Fe at 1.93 Å and 3 Ga at 1.96 to 1.98 Å", "spin_on_each_atom": {"HSE06": 0.143, "DD-PBE0": 0.144, "r²SCAN": 0.143, "PBEsol": 0.156, "PBEsol on the mesh": 0.156}, "spin_in_its_sphere_in_HSE06": {"s": 0.009, "p": 0.085}, "isotropic_a_MHz": {"HSE06": 6.24, "DD-PBE0": 5.9, "r²SCAN": 6.96, "PBEsol": 4.78, "PBEsol on the mesh": 4.97}, "core's_part_of_a_in_HSE06_MHz": -1.62, "axial_b_MHz": {"HSE06": 1.41, "DD-PBE0": 1.39, "r²SCAN": 1.37, "PBEsol": 1.2, "PBEsol on the mesh": 1.16}, "principal_values_in_HSE06_MHz": [9.06, 5.79, 3.85], "axis_of_b_in_HSE06": "0.00 0.84 -0.54", "quadrupole_coupling_eQVzz/h_MHz": {"HSE06": -0.7, "DD-PBE0": -0.66, "r²SCAN": -0.66, "PBEsol": -0.59, "PBEsol on the mesh": -0.56}, "η_in_HSE06": 0.9}], "agreement_between_methods": {"about": "Each is against HSE06. The overlap is 1 − Σ|s − s′|/Σ(|s| + |s′|) over all atoms, and is 1 where their spins are the same. The counts and the mean are over the shells above that have a principal value of 5 MHz or more in HSE06, and the mean is of the changes' sizes, in the principal value whose axis lies nearest to that of HSE06's largest.", "DD-PBE0": {"overlap_of_the_atoms'_spins": 0.97, "shells_with_the_same_sign_of_a": "7 of 7", "same_strongest_shell": true, "mean_change_in_the_largest_principal_value_percent": 3}, "r²SCAN": {"overlap_of_the_atoms'_spins": 0.94, "shells_with_the_same_sign_of_a": "7 of 7", "same_strongest_shell": true, "mean_change_in_the_largest_principal_value_percent": 10}, "PBEsol": {"overlap_of_the_atoms'_spins": 0.87, "shells_with_the_same_sign_of_a": "7 of 7", "same_strongest_shell": true, "mean_change_in_the_largest_principal_value_percent": 15}}, "host_crystal": {"space_group": "P6_3mc", "primitive_cell_Å": ["3.1839 0.0000 0.0000", "-1.5920 2.7574 0.0000", "0.0000 0.0000 5.1846"], "supercell_matrix": [[3, -1, 1], [-2, -3, 2], [1, -2, -2]], "nearest_image_Å": 12.6}, "run_times": ["a rough start in PBEsol or PBEsol+U, an HSE06 relaxation, and the couplings in HSE06 and then in the three other methods, and in PBEsol on a mesh, in VASP (156 atoms): 10,049 s on 32 vCPUs (Intel Xeon)."]}